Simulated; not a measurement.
{"formula": "Ti3GeC2", "space_group": "P6_3/mmc", "property": "the elastic constants, and the bulk, shear and Young's moduli", "method": {"name": "small strains, starting from the crystal as relaxed in revPBE+D3", "program": "our DFT code", "run_in": "revPBE+D3", "as_run": ["Our DFT code strained the relaxed crystal, in revPBE+D3."], "in_general": "The cell is strained slightly along each independent direction, its atoms are relaxed, and the elastic constants are read from the stresses, in the ground state's own method and magnetic order. The moduli are Hill's means for a dense polycrystal at 0 K. They say how a perfect crystal gives at first, and nothing of when it yields or breaks. Our DFT code, VASP or ABINIT gives the forces and stresses, and our own scripts fit the constants to them. Outside our DFT code they also relax the atoms, and they correct VASP's stress for its cutoff."}, "notes": ["Our DFT code strained the relaxed crystal, in revPBE+D3."], "structure": {"cell": {"a": 3.043, "c": 17.588}, "sites": [["Ti", "2a", 0, 0, 0], ["Ti", "4f", "1/3", "2/3", 0.1335], ["Ge", "2b", 0, 0, 0.25], ["C", "4f", "1/3", "2/3", 0.5718]], "relaxed_in": "revPBE+D3", "starting_structure": "a calculated one from the Materials Project"}, "values": {"bulk_modulus_in_GPa": 197, "shear_modulus_in_GPa": 150, "Young's_modulus_in_GPa": 358}, "notes_on_the_results": {"notes": ["Elastic constants in GPa (atoms relaxed under strains of about 2%, x along a and y in the plane of a and b): C₁₁ = 390, C₁₂ = 97.3, C₁₃ = 108, C₃₃ = 371, C₄₄ = 162.", "A polycrystal, by Hill's mean: bulk modulus 197 GPa, shear modulus 150 GPa, Young's modulus 358 GPa, Poisson's ratio 0.20."]}, "run_times": {"this_calculation": ["Our DFT code, revPBE+D3 relaxation in a fixed cell for the elastic constants, 4 runs (12 atoms, 1,936 k-points): from 38 s (4 steps) to 79 s (6 steps) on 16 vCPUs, summing to 3.4 min."]}}